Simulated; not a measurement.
{"formula": "Rb2Ga2As2O7", "space_group": "P-3m1", "property": "refractive index and optical absorption", "method": {"name": "r²SCAN by independent particles, moved to HSE06's gap, without excitons, local fields, phonons or spin–orbit coupling", "program": "dft", "known_error": "In our tests on 54 crystals with direct gaps over 1.2 eV, it missed the refractive index measured below the gap by 3% on average, while Abbe numbers were about a quarter too high, and absorption near the edge was often only half the measured."}, "notes": ["The remaining notes are on the crystal's structure and ground state.", "The gap in r²SCAN is typically 20 to 30% too narrow, by our tests."], "caution": "The crystal's structure or ground state is in some doubt; see the notes after the results.", "structure": {"cell": {"a": 5.579, "c": 8.778}, "sites": [["Rb", "2d", "1/3", "2/3", 0.407], ["Ga", "2c", 0, 0, 0.2008], ["As", "2d", "1/3", "2/3", 0.8203], ["O", "1a", 0, 0, 0], ["O", "6i", 0.1761, 0.8239, 0.7135]], "relaxed_in": "r²SCAN", "starting_structure": "a guess, made by putting other elements into another crystal's structure, and relaxing or resizing it with learned potentials"}, "values": {"refractive_index_at_long_wavelengths": 1.69, "electronic_permittivity": 2.86, "refractive_index_at_589_nm": 1.72, "refractive_index_at_589_nm_by_polarisation": {"across c": 1.73, "along c": 1.68}, "birefringence_at_long_wavelengths": 0.045, "birefringence_at_589_nm": 0.051, "abbe_number": 37, "onset_of_direct_absorption_at_1_per_μm_eV": 5.59, "onset_above_band_gap_eV": 0.05, "onset_of_direct_absorption_at_10_per_μm_eV": 5.64, "direct_absorption_at_589_nm_per_μm": 0, "efficiency_of_an_ideal_solar_cell_0.5_μm_thick_by_direct_absorption_percent": 0.0}, "ground_state": {"method": "r²SCAN", "program": "dft", "energy_above_hull_meV_per_atom": 0, "magnetic_order": "none"}, "notes_on_the_results": {"notes": ["Every transition is moved up by 0.90 eV, which makes the least direct gap 5.59 eV, as in HSE06. The band gap in HSE06 is 5.54 eV, and without phonons nothing is absorbed between the two.", "The transition across r²SCAN's least direct gap, at K, is allowed: its Kane energy 2|p|²/m is 1.73 eV, as a mean over polarisations (2.6 across c and 0.00 along c). That is summed over the 2 transitions within about 0.03 eV of the lowest.", "Some polarisation reaches 1 per μm at 5.59 eV, and at 5.69 eV all of them do, a spread of 0.10 eV. By axis, it is first reached at 5.59 eV across c and 5.69 eV along c.", "Up to 13 eV, the mean ε₂, smoothed by 0.1 eV, has 6 peaks, of which the lowest in energy and the most prominent are 2.0 at 5.9 eV, 3.0 at 6.7 eV, 2.3 at 7.2 eV and 2.9 at 10.7 eV.", "The onsets share the error of HSE06's gap. In our tests on crystals other than halides to which it gave 4 to 6 eV, HSE06 missed 14 measured band gaps by 0.4 eV on average, nearly always too narrow, and 28 edges of absorption by as much, either way.", "The remaining notes are on the crystal's structure and ground state.", "Learned potentials relaxed some other structures of this formula and put them higher, and DFT didn't calculate them, so one may still be lower."]}, "run_times": {"this_property": ["HSE06 single point with band energies (13 atoms, 36 k-points, bands at 4 k-points): 11 s on 16 vCPUs (AMD EPYC).", "r²SCAN single point with independent-particle optics (13 atoms, 100 k-points, 106 bands, k·p interpolation between the k-points): 20 s on 4 vCPUs (AMD EPYC).", "r²SCAN single point with independent-particle optics (13 atoms, 100 k-points, 1 k-point for the optics, 29 empty bands): 8 s on 4 vCPUs (AMD EPYC).", "Together these used 4.8 vCPU-minutes."]}}